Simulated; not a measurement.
{"formula": "Ba8Pd3P", "space_group": "R-3m", "property": "one free layer's structure and bands, and the energy to peel it off the crystal", "method": {"name": "r²SCAN+rVV10", "program": "dft", "known_error": "In our tests its exfoliation energies lay within the wide scatter of measurements for three crystals and 35% under the one measurement for a fourth, and of gapless layers only graphene has been compared, whose work function it put 0.3 eV too low."}, "notes": ["The layer's values leave out spin–orbit coupling.", "The layer was relaxed with about 14 Å of vacuum between its images, keeping its symmetry, and wasn't tested for distortions or unstable vibrations. Its cell is converged to about 0.3% by its stress, with any steps made between relaxations in fixed cells.", "The space group and the ground state are the bulk crystal's, as are the sizes of the errors in the later notes, though their warnings about the method hold for the layer too."], "caution": "Some of these results are doubtful; see the notes after them.", "values": {"exfoliation_energy_meV_per_Å2": 34.7, "exfoliation_energy_meV_per_atom": 213, "exfoliation_energy_from_a_better_stacking_meV_per_Å2": 35.1, "layer_band_gap_eV": 0.0, "layer_states_at_fermi_level_per_eV_per_atom": 1.06, "layer_work_function_eV": 2.48, "layer_magnetic_order": "none", "layer_thickness_between_outermost_nuclei_Å": 3.37, "layer_strain_when_freed_percent": 0.8, "layer_spacing_in_the_crystal_Å": 7.53, "shortest_contact_between_layers_Å": 4.88}, "structure": {"free_layer": {"layer_group_in_its_standard_setting": "p-3m1", "cell": {"a": 9.314, "b": 9.314, "gamma": 120.0}, "columns": ["element", "x", "y", "height_Å"], "atoms": [["Ba", 0.6667, 0.3333, -1.687], ["Ba", 0.1652, 0.3304, -1.637], ["Ba", 0.1652, 0.8348, -1.637], ["Ba", 0.6696, 0.8348, -1.637], ["Ba", 0.3304, 0.1652, 1.637], ["Ba", 0.8348, 0.1652, 1.637], ["Ba", 0.8348, 0.6696, 1.637], ["Ba", 0.3333, 0.6667, 1.687], ["Pd", 0.0, 0.5, 0.0], ["Pd", 0.5, 0.0, 0.0], ["Pd", 0.5, 0.5, 0.0], ["P", 0.0, 0.0, 0.0]], "relaxed_in": "r²SCAN+rVV10"}, "bulk_crystal": {"cell": {"a": 9.237, "c": 22.605}, "sites": [["Ba", "6c", 0, 0, 0.2441], ["Ba", "18h", 0.1657, 0.8343, 0.5746], ["Pd", "9d", 0.5, 0, 0.5], ["P", "3b", 0, 0, 0.5]], "relaxed_in": "r²SCAN+rVV10", "starting_structure": "a calculated one from the Alexandria database"}}, "ground_state": {"method": "r²SCAN+rVV10", "program": "dft", "energy_above_hull_meV_per_atom": 44, "magnetic_order": "none"}, "notes_on_the_results": {"notes": ["Those differ slightly, which adds to the error of any difference between the runs, and can by itself fail a check.", "By an estimate from runs of rigid layers, the crystal would gain 0.4 meV/Å² by sliding its layers to another stacking.", "The shortest contact between the crystal's layers is Ba–Ba, which may be partly a chemical bond, unlike those in the van der Waals crystals of our tests."]}, "run_times": {"this_property": ["r²SCAN+rVV10 single point, 8 runs (12 atoms, 324 k-points): 15 to 54 s each on 16 vCPUs (AMD EPYC), summing to 4.7 min.", "r²SCAN+rVV10 single point, 2 runs (12 atoms, 36 k-points, cell with vacuum): 61 to 68 s each on 4 vCPUs (AMD EPYC).", "r²SCAN+rVV10 single point, 2 runs (12 atoms, 36 k-points, spin-polarised, cell with vacuum): 2.1 to 2.4 min each on 16 vCPUs (AMD EPYC).", "r²SCAN+rVV10 relaxation in a fixed cell, 3 runs (12 atoms, 36 k-points, cell with vacuum, 4 steps): 50 to 61 s each on 16 vCPUs (AMD EPYC), summing to 2.8 min.", "r²SCAN+rVV10 single point with band energies (12 atoms, 36 k-points, bands at 46 k-points, cell with vacuum): 45 s on 16 vCPUs (AMD EPYC).", "Together these used 3.5 vCPU-hours."]}}